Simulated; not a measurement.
{"formula": "Ca4GeN4", "space_group": "P2_1/c", "property": "point defect", "of": {"defect": "N on Ge's site"}, "method": {"name": "HSE06 supercell at one k-point, with the atoms held where r²SCAN left them after a search in PBEsol, and corrected for its size", "program": "VASP 6.6.1, with our DFT code for the band gap and the permittivities, and pydefect 0.10.1 for the correction"}, "notes": ["Charges from +1 to −3 were calculated, in a supercell of 72 atoms whose images lie 11.0 Å apart. There, at one mean-value k-point, away from Γ, VASP relaxed 24 defect structures with PBEsol, and then, with r²SCAN, the best at each charge that the defect held. A relaxation stops, often at its first step in the second functional, once it is predicted to gain under 4 meV more in the first or 8 meV in the second, and that gain is counted. One that runs out of steps may have up to 50 meV left. The size correction (after Kumagai and Oba) uses a static permittivity of 13.9 to 17.0 by axis.", "VASP then ran HSE06 on six of the defect's structures and on the perfect cell, with the atoms held. Those are the states that were stable in r²SCAN or might become so, and the hybrid hasn't tested any other charge. The valence-band top is the perfect cell's highest level, moved by r²SCAN's step from its k-point to the true top, and the gap of 2.5 eV is HSE06's by our DFT code.", "The remaining notes are on the crystal's structure and ground state.", "The gap in r²SCAN is typically 20 to 30% too narrow, by our tests."], "caution": "Some of these results are doubtful; see the notes after them.", "values": {"host_band_gap_eV": 2.46, "stable_charges": null, "transition_levels": [{"charges": "+1/-1", "above_valence_band_eV": 1.75, "below_conduction_band_eV": 0.71}, {"charges": "-1/-2", "above_valence_band_eV": 2.33, "below_conduction_band_eV": 0.12}]}, "structure": {"cell": {"a": 9.232, "b": 6.027, "c": 11.107, "beta": 116.35}, "sites": [["Ca", "4e", 0.0476, 0.0766, 0.3793], ["Ca", "4e", 0.155, 0.0837, 0.1547], ["Ca", "4e", 0.3533, 0.656, 0.2303], ["Ca", "4e", 0.4222, 0.2443, 0.4557], ["Ge", "4e", 0.2304, 0.6405, 0.4473], ["N", "4e", 0.0884, 0.7466, 0.5144], ["N", "4e", 0.1643, 0.0846, 0.8135], ["N", "4e", 0.3024, 0.612, 0.8839], ["N", "4e", 0.4036, 0.5188, 0.6096]], "relaxed_in": "r²SCAN", "starting_structure": "a measured one from the Crystallography Open Database"}, "ground_state": {"method": "r²SCAN", "program": "our DFT code", "energy_above_hull_meV_per_atom": 0, "magnetic_order": "none"}, "notes_on_the_results": {"notes": ["The study in r²SCAN has these doubts. A separate search, for the crystal's doping limits, found this defect lower, with a formation energy at the valence-band top of 1.20 eV at a charge of +4, 1.35 eV at +3 and 2.36 eV at +2. So which charges are stable isn't settled, nor is any level or energy that this undercuts. The hybrid ran only on its structures, so a level beside a charge of +4, +3 and +2 isn't settled here either.", "As the Fermi level rises through the gap, the defect's charge seems to go from +1 to −1, then −2. (+1/−1) lies 1.75 eV above the valence-band top and 0.71 eV below the conduction-band bottom. It takes more than one electron at once (negative U), and there the charge 0 lies 0.69 eV higher by a hydrogen-like estimate. (−1/−2) lies 2.33 eV above the valence-band top and 0.12 eV below the conduction-band bottom.", "Counting from the valence-band top, the study from r²SCAN's energies, in the same gap, has (+1/−1) at 1.65 eV; (−1/−2) at 2.31 eV.", "At a charge of +1, it has 3 N at 1.36 Å, where Ge had 4 N at 1.88 to 1.95 Å (of which 1 N is now 2.93 Å away), and lies 0.6 Å off the site, and one N atom has moved 0.8 Å towards the defect's site. At a charge of −1, it has 2 N at 1.34 Å, where Ge had 4 N at 1.88 to 1.95 Å (of which 2 N are now 2.96 to 3.97 Å away), and lies 1.9 Å off the site, and one Ca atom has moved 2.3 Å towards the defect's site. At a charge of −2, with one unpaired electron and 67% of the atoms' spin on two N, it has 2 N at 1.41 Å, where Ge had 4 N at 1.88 to 1.95 Å (of which 2 N are now 3.06 to 4.10 Å away), and lies 2.0 Å off the site, and one Ca atom has moved 2.4 Å towards the defect's site.", "At a charge of −1, HSE06 leaves a force of 1.3 eV/Å, net of any in the perfect cell, on an atom, so that state might gain up to some tenths of an eV by relaxing.", "That near the conduction-band bottom, and at so high a charge, (−1/−2) may not lie in the gap at all, given the error of the correction for the cell's size.", "At a charge of −2 it has moved so far that it is really an interstitial beside a vacancy. Only the nearest neighbours are listed, so longer bonds may be left out.", "HSE06 often makes so wide a gap too narrow, by a few tenths of an eV or, in the widest, by over 2 eV, so levels may lie further from one edge or both than is given, and one just inside the true gap may be missed."], "on_the_method": {"known_error": "This sort of defect wasn't checked systematically, but donors' levels deeper than 0.1 eV were 0.3 eV from measured ones on average, and anion vacancies' 0.5 eV."}}, "run_times": {"this_property": ["Our DFT code, r²SCAN single point (36 atoms, 16 k-points): 25 s on 4 vCPUs (Intel Xeon 6975P-C).", "Our DFT code, HSE06 single point (36 atoms, 16 k-points): 2.5 min on 32 vCPUs (Intel Xeon).", "Our DFT code, r²SCAN single point with band energies (36 atoms, 50 k-points, bands at 4 k-points): 47 s on 4 vCPUs (Intel Xeon 6975P-C).", "Our DFT code, r²SCAN DFPT Γ-point phonons, permittivity and Born charges with their ground state (36 atoms, 36 k-points, further k-points of its own for the field's response): 10 s on one H100 GPU.", "pydefect, finite-size charge corrections, 36 runs: 2 to 3 s each on 4 vCPUs, summing to 89 s.", "Its runs, timed or not, include those on the perfect crystal, and the semilocal search for the defect's structures."]}}